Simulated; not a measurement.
{"formula": "SrZnF4", "space_group": "I4_1/a", "property": "dielectric response", "method": {"name": "r²SCAN perturbation theory, at 0 K", "program": "dft", "known_error": "In our tests against measurements, in r²SCAN, electronic permittivities of main-group and closed-shell compounds were typically 4% too high (65 crystals), and static ones under 20 were 4% off (85, mostly measured at room temperature)."}, "notes": ["The indices and the reflectance, at normal incidence, hold well below the gap and above the vibrations, and the polarisability is by Clausius and Mossotti's relation. A single permittivity is a mean over directions, and the single index and the reflectance follow from the mean electronic permittivity. The principal indices are listed lowest first, and the birefringence is their spread.", "Tensors have x along a and y in the plane of a and b, and a Born tensor is that of the atom at its site's listed position, with a row for each direction of the field.", "The listed frequencies are harmonic, at Γ and transverse, with each degenerate set given once. Stability away from Γ wasn't calculated.", "The remaining notes are on the crystal's structure and ground state.", "The gap of a halide in r²SCAN is typically 25 to 35% too narrow, by our tests."], "values": {"static_permittivity": 10.4, "electronic_permittivity": 2.22, "ionic_permittivity": 8.19, "refractive_index": 1.49, "principal_refractive_indices": [1.486, 1.49, 1.49], "birefringence": 0.005, "reflectance_below_the_gap": 0.039, "electronic_polarisability_Å3_per_formula_unit": 5.94, "static_permittivity_tensor": [[11.6, 0, 0], [0, 11.6, 0], [0, 0, 8.03]], "electronic_permittivity_tensor": [[2.22, 0, 0], [0, 2.22, 0], [0, 0, 2.21]], "born_charges_e": [{"site": "Sr", "mean": 2.45, "tensor": [[2.42, -0.02, 0], [0.02, 2.42, 0], [0, 0, 2.49]]}, {"site": "Zn", "mean": 2.09, "tensor": [[2.14, 0.02, 0], [-0.02, 2.14, 0], [0, 0, 1.99]]}, {"site": "F", "mean": -1.13, "tensor": [[-1.09, 0.22, 0.01], [0.22, -1.19, 0.22], [0.01, 0.24, -1.12]]}], "infrared_active_frequencies_cm-1": [78, 103, 162, 180, 243, 282, 403, 426], "permittivity_that_each_adds": [4.82, 0.84, 0.55, 0.2, 0.78, 0.44, 0.12, 0.44], "other_optical_frequencies_cm-1": [65, 99, 125, 139, 164, 174, 200, 212, 222, 271, 279, 325, 421, 446, 469, 479], "highest_polar_longitudinal_frequency_cm-1": 505}, "measured": ["Measured: refractive index 1.455 (at 589 nm).", "Measured: refractive index 1.455 (at 589 nm, mean index of uniaxial crystal)."], "structure": {"origin_choice": 2, "cell": {"a": 5.445, "c": 11.635}, "sites": [["Sr", "4a", 0, 0.25, 0.125], ["Zn", "4b", 0, 0.25, 0.625], ["F", "16f", 0.1638, -0.0036, 0.7103]], "relaxed_in": "r²SCAN", "starting_structure": "a measured one from the Crystallography Open Database"}, "ground_state": {"method": "r²SCAN", "program": "dft", "energy_above_hull_meV_per_atom": 17, "magnetic_order": "none"}, "notes_on_the_results": {"notes": ["Of the 8.19 that the ions add to the mean permittivity, 4.82 comes from the vibration at 78 cm⁻¹ (kinetic energy 86% F and 10% Zn), 0.84 from that at 103 cm⁻¹ (51% F and 43% Zn) and 0.78 from that at 243 cm⁻¹ (87% F and 12% Sr). The polar vibrations' mean frequency, weighted by what each adds and taken over inverse squares, is 94 cm⁻¹.", "The lowest optical vibration's kinetic energy is 61% Zn, 28% F and 11% Sr, and the highest one's 100% F.", "The structure's symmetry forbids piezoelectricity."]}, "run_times": {"this_property": ["r²SCAN DFPT Γ-point phonons, permittivity and Born charges with their ground state (12 atoms, 75 k-points, 75-point k-mesh for the density and further k-points of its own for the field's response): 16 s on 16 vCPUs (AMD EPYC)."]}}